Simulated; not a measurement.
{"formula": "LaZnCl5", "space_group": "C2/c", "property": "band gap", "method": {"name": "HSE06, without phonons or spin–orbit coupling, but for the values that name the coupling", "program": "dft"}, "notes": ["HSE06's band edges were sought on its k-mesh, at points where the ground state's bands lie at or near their edges, and where its own levels pointed to a narrower gap. So a place that symmetry doesn't fix is usually taken from those bands, and is only rough.", "Coordinates of k are in the reciprocal axes of the conventional cell."], "values": {"band_gap_eV": 5.95, "gap_type": "indirect", "valence_top_at": "near k = (0.32, 0.03, −0.4)", "conduction_bottom_at": "zone-boundary point k = (1, 0, 0)", "least_direct_gap_eV": 6.04, "least_direct_gap_at": "zone-boundary point k = (1, 0, 0)", "band_gap_with_spin_orbit_eV": 5.88}, "structure": {"cell": {"a": 10.537, "b": 9.086, "c": 10.347, "beta": 118.62}, "sites": [["La", "4c", 0.25, 0.25, 0], ["Zn", "4e", 0, 0.1687, 0.25], ["Cl", "4e", 0, 0.6666, 0.25], ["Cl", "8f", 0.1234, 0.3201, 0.175], ["Cl", "8f", 0.155, 0.0429, 0.4536]], "relaxed_in": "r²SCAN+rVV10", "starting_structure": "a calculated one from the Alexandria database"}, "ground_state": {"method": "r²SCAN+rVV10", "program": "dft", "energy_above_hull_meV_per_atom": 126, "band_gap_eV": 4.84, "magnetic_order": "none"}, "notes_on_the_results": {"notes": ["The gap with spin–orbit coupling is HSE06's, less the 0.07 eV that the coupling takes from the gap in r²SCAN on this structure."], "on_the_method": {"known_error": "In our tests on ten ionic halides to which it gave 4 to 6 eV, HSE06 was 1.1 to 2.6 eV narrower than the measured band gap."}}, "run_times": {"this_property": ["HSE06 single point with band energies (14 atoms, 12 k-points, bands at 6 k-points): 11 s on 16 vCPUs (AMD EPYC).", "r²SCAN single point (14 atoms, 30 k-points): 16 s on 4 vCPUs (Intel Xeon).", "r²SCAN single point (14 atoms, 96 k-points): 12 s on 16 vCPUs (Intel Xeon).", "r²SCAN single point with band energies, 3 runs (14 atoms, 30 k-points): from 8 s (bands at 40 k-points) to 10 s (bands at 34 k-points) on 16 vCPUs (Intel Xeon), summing to 28 s.", "r²SCAN+SOC single point with band energies (14 atoms, 30 k-points, with a search for the band edges over many further k-points): 38 s on 16 vCPUs (Intel Xeon).", "Together these used 25 vCPU-minutes.", "Of these, the runs added for a study of the band edges with spin–orbit coupling (methods run: r²SCAN, r²SCAN+SOC) used 22 vCPU-minutes.", "A calculation may also rest on runs that weren't added for it."]}}